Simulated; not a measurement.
{"formula": "Rb2TeSe2", "space_group": "Cmc2_1", "property": "electric field gradients and quadrupole couplings", "method": {"name": "r²SCAN+rVV10", "program": "dft", "known_error": "In our tests on 74 crystals, 83 quadrupole couplings of various elements lay typically 10% from the measured ones, and within 25% four times in five, though small ones can be far off."}, "notes": ["The gradients are for atoms at rest. Vzz is the tensor's principal value of largest size. A coupling is the size of eQVzz/h, for the isotope's tabulated quadrupole moment Q (Stone, IAEA, INDC(NDS)-0833, 2021). A site's number counts its element's sites in the structure's order.", "Spin–orbit coupling is left out, which can move the gradients at and beside Te. In our tests it moved some heavy elements' by next to nothing, and Bi's in Bi₂Se₃ by over half.", "The remaining notes are on the crystal's structure and ground state.", "Without spin–orbit coupling, a narrow gap in r²SCAN+rVV10 of a compound of Sb, Te, Hg or Tl can be too wide as well as too narrow."], "caution": "Some of these results are doubtful; see the notes after them.", "structure": {"cell": {"a": 7.917, "b": 10.927, "c": 7.972}, "sites": [["Rb", "4a", 0, 0.0767, 0], ["Rb", "4a", 0, 0.3996, 0.2], ["Te", "4a", 0, 0.279, 0.6419], ["Se", "8b", 0.2544, 0.1609, 0.3386]], "relaxed_in": "r²SCAN+rVV10", "starting_structure": "a calculated one from the Materials Cloud three-dimensional crystals database, as copied in the data set Massive Atomic Diversity"}, "values": {"sites": {"Rb1": {"Vzz_1e21_V_per_m2": 1.41, "asymmetry": 0.86, "Vzz_axis": "at 89° to its shortest bond (to Se)", "isotope": "87Rb", "quadrupole_coupling_size_MHz": 4.54, "highest_NQR_line_MHz": 2.54}, "Rb2": {"Vzz_1e21_V_per_m2": -1.67, "asymmetry": 0.37, "Vzz_axis": "at 38° to its shortest bond (to Se)", "isotope": "87Rb", "quadrupole_coupling_size_MHz": 5.4, "highest_NQR_line_MHz": 2.76}, "Te": {"Vzz_1e21_V_per_m2": -93.9, "asymmetry": 0.24}, "Se": {"Vzz_1e21_V_per_m2": 48.3, "asymmetry": 0.07}}}, "ground_state": {"method": "r²SCAN+rVV10", "program": "dft", "energy_above_hull_meV_per_atom": 0, "magnetic_order": "none"}, "notes_on_the_results": {"notes": ["Where the asymmetry is near 1, Vzz's sign and axis say little."]}, "run_times": {"this_property": ["r²SCAN+rVV10 single point with electric field gradients (10 atoms, 128 k-points): 27 s on 4 vCPUs (AMD EPYC)."]}}